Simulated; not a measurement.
{"material": "amorphous Ti₆₆Hf₁₉Y₁₅ oxide", "family": "amorphous high-κ oxides", "design": {"base": "Ti", "second": "Hf", "second_percent": 19, "third": "Y", "third_percent": 15, "fourth": null, "fourth_percent": 0, "nitrogen": 0}, "nominal_atomic_percent": {"Hf": 6.5, "O": 65.81, "Ti": 22.56, "Y": 5.13}, "method": "One cell of this glass, which learned potentials quenched from the melt and DFT then relaxed. One cell's values scatter about the glass's. Springs kept the hot anions from pairing. So fast a quench leaves more disorder than a real glass has, and the composition may really crystallise or unmix. VASP then calculated the cells in r²SCAN+rVV10 at one k-point, without spin. A cell counts as relaxed if no force is over 0.15 eV/Å. A learned potential proposes how the ions follow a strain or a field, and directions in which it slides are pinned. That can leave one cell's modulus a fifth too high. The moduli are Voigt's averages, an upper bound. Neighbours are counted within 1.32 times the cation's usual distance to its three nearest anions, and their means are over the cations. The mean bond length averages each kind of bond's median. The formation energy is from the elements' crystals and molecules, whose runs had their own cutoff and k-meshes, with no correction. The electrons' responses are plain r²SCAN's. The spectrum is of independent electrons on a finer mesh, with the empty bands raised by HSE06's shift. Tauc's line is fitted where α is 30,000 to 200,000 per cm, and no gap is given where it ends well below the cells' lowest transitions. The index is at 633 nm, from ε∞ in a finite field, with that spectrum's dispersion.", "check_against_measurements": {"summary": "Against measurements on dense films and bulk glasses of oxides and oxynitrides, this method's mean error, and its root-mean-square error in a change, were: density 1% low and 5% (45 cases); Young's modulus 18% low and 21% (29 cases); index 1% high and 3% (34 cases); dielectric constant κ 3% low and 37% (76 cases); Tauc gap 13% low and 23% (31 cases, and 1 with no value). Over amorphous materials of all sorts, they were 1% high and 2% for 50 bond lengths, and 1% high and 13% for 53 coordination numbers. No formation energy or thermal conductivity was compared.", "properties": {"density": {"bar": "met", "least_change_taken_as_resolved": "12%"}, "Young's modulus": {"bar": "missed, with an error in a change of 21% (23% among films), against a bar of 11% and 64% for predicting no change", "least_change_taken_as_resolved": "26%"}, "refractive index": {"bar": "missed, with an error in a change of 4.1% among films, against a bar of 3.5% and 19% for predicting no change", "least_change_taken_as_resolved": "7%"}, "dielectric constant κ": {"bar": "missed, with an error in a change of 37% (45% among films), against a bar of 15% and 90% for predicting no change", "least_change_taken_as_resolved": "57%"}, "Tauc gap": {"bar": "missed, with an error in a change of 23%, against a bar of 9% and 39% for predicting no change", "least_change_taken_as_resolved": "26%"}, "mean bond length": {"bar": "missed, with an error in a change of 2.7% among films, against a bar of 2% and 22% for predicting no change", "least_change_taken_as_resolved": "4%"}, "mean coordination number": {"bar": "missed, with an error in a change of 13% (15% among films), against a bar of 10% and 69% for predicting no change", "least_change_taken_as_resolved": "17%"}}}, "atoms_in_the_cell": {"Hf": 6, "O": 65, "Ti": 22, "Y": 6}, "density_g_per_cm3": 5.192, "youngs_modulus_gpa": 125.798, "mean_coordination": 6.0, "mean_bond_length_angstrom": 2.054, "formation_energy_ev_per_atom": -3.493, "static_dielectric_constant": 27.75, "refractive_index": 2.245, "tauc_gap_ev": 4.3, "bulk_modulus_gpa": 118.204, "shear_modulus_gpa": 47.556, "electronic_dielectric_constant": 4.797, "hse06_gap_between_levels_at_gamma_ev": 4.423, "failures": [], "structure_from_the_learned_potential": {"cubic_cell_side_angstrom": 10.6, "positions_angstrom": {"Hf": [[7.923, 10.303, 4.349], [8.929, 8.873, 9.048], [9.514, 1.357, 8.574], [7.099, 2.789, 6.438], [5.207, 5.231, 6.519], [0.129, 3.821, 10.12]], "O": [[7.592, 1.372, 7.809], [4.035, 4.885, 4.741], [2.217, 6.371, 6.153], [1.187, 8.82, 6.294], [4.969, 7.067, 2.865], [6.386, 9.522, 3.011], [10.501, 10.048, 8.401], [0.181, 1.493, 6.922], [4.852, 7.206, 6.06], [8.86, 0.897, 2.688], [9.974, 6.794, 4.942], [3.515, 9.212, 7.332], [6.36, 1.597, 10.589], [1.087, 1.193, 3.112], [8.661, 4.185, 6.549], [0.288, 5.741, 0.239], [10.269, 7.983, 10.259], [8.198, 5.551, 9.889], [7.869, 8.076, 0.003], [2.364, 0.783, 8.55], [5.016, 0.477, 8.248], [7.255, 1.426, 4.989], [10.027, 3.418, 1.447], [7.339, 3.385, 1.895], [7.028, 9.032, 8.137], [2.266, 0.617, 5.731], [1.118, 8.948, 3.459], [6.917, 6.221, 7.203], [8.588, 4.845, 3.715], [9.134, 8.82, 3.324], [4.652, 3.4, 2.569], [8.43, 0.087, 9.787], [10.097, 6.711, 2.208], [8.996, 7.306, 7.694], [2.333, 6.437, 3.474], [8.731, 9.044, 5.89], [6.307, 9.425, 5.565], [9.884, 2.743, 4.495], [3.545, 4.625, 7.45], [2.406, 2.989, 4.622], [8.951, 3.163, 9.331], [6.142, 3.845, 7.965], [7.089, 7.12, 4.531], [3.041, 1.135, 0.632], [5.393, 5.392, 0.856], [0.516, 10.166, 1.03], [4.482, 1.14, 3.871], [10.412, 5.137, 8.382], [3.8, 9.292, 1.89], [3.684, 8.841, 4.547], [4.599, 7.68, 9.491], [2.174, 4.388, 1.21], [4.506, 3.297, 10.243], [5.492, 9.835, 10.479], [0.68, 4.724, 3.61], [2.196, 7.216, 1.236], [0.369, 1.74, 10.02], [4.765, 2.34, 6.227], [0.856, 4.425, 6.124], [6.244, 4.106, 5.109], [2.354, 9.201, 9.92], [1.984, 6.672, 8.753], [1.812, 3.704, 8.947], [10.208, 0.012, 4.76], [7.628, 6.557, 1.924]], "Ti": [[1.686, 5.138, 7.753], [8.646, 5.526, 8.035], [3.987, 4.209, 1.051], [4.23, 2.857, 4.431], [10.527, 10.428, 2.681], [10.472, 8.673, 5.071], [0.908, 1.62, 4.834], [4.114, 9.289, 9.177], [8.899, 2.869, 2.653], [1.447, 7.538, 10.196], [2.73, 8.26, 2.822], [5.585, 8.211, 4.1], [1.672, 0.439, 10.433], [2.177, 5.026, 4.773], [9.867, 4.488, 5.041], [3.111, 7.947, 6.096], [6.571, 0.393, 9.317], [9.017, 6.708, 0.585], [1.138, 5.693, 2.075], [8.767, 6.956, 3.511], [7.263, 8.018, 6.662], [1.338, 0.031, 7.251]], "Y": [[4.565, 0.163, 5.94], [3.769, 2.596, 8.359], [5.79, 7.726, 0.807], [6.805, 3.738, 10.257], [4.907, 0.632, 1.704], [6.304, 5.063, 3.071]]}}, "structure_relaxed_by_dft": {"cubic_cell_side_angstrom": 10.575, "positions_angstrom": {"Hf": [[7.908, 10.273, 4.334], [8.896, 8.852, 9.036], [9.466, 1.364, 8.573], [7.076, 2.78, 6.388], [5.21, 5.214, 6.51], [0.13, 3.81, 10.116]], "O": [[7.575, 1.366, 7.763], [4.06, 4.822, 4.693], [2.192, 6.355, 6.132], [1.201, 8.817, 6.282], [4.946, 7.051, 2.893], [6.383, 9.495, 3.0], [10.471, 10.026, 8.407], [0.136, 1.496, 6.914], [4.832, 7.175, 6.01], [8.85, 0.852, 2.66], [9.957, 6.786, 4.966], [3.551, 9.161, 7.318], [6.331, 1.604, 10.554], [1.076, 1.159, 3.075], [8.66, 4.173, 6.548], [0.25, 5.715, 0.272], [10.245, 7.939, 10.21], [8.16, 5.56, 9.876], [7.859, 8.085, 0.04], [2.344, 0.786, 8.514], [4.993, 0.496, 8.212], [7.278, 1.473, 4.896], [10.005, 3.379, 1.468], [7.32, 3.386, 1.915], [6.996, 9.028, 8.122], [2.249, 0.654, 5.727], [1.13, 8.909, 3.464], [6.895, 6.227, 7.22], [8.568, 4.887, 3.729], [9.126, 8.805, 3.338], [4.642, 3.328, 2.53], [8.393, 0.094, 9.77], [10.074, 6.739, 2.217], [8.973, 7.297, 7.677], [2.363, 6.416, 3.475], [8.719, 9.05, 5.893], [6.292, 9.433, 5.558], [9.856, 2.744, 4.462], [3.509, 4.578, 7.367], [2.363, 2.98, 4.556], [8.912, 3.172, 9.334], [6.112, 3.831, 7.935], [7.091, 7.153, 4.56], [3.037, 1.125, 0.617], [5.36, 5.378, 0.885], [0.538, 10.089, 1.007], [4.441, 1.079, 3.842], [10.389, 5.137, 8.376], [3.842, 9.236, 1.863], [3.672, 8.838, 4.542], [4.61, 7.627, 9.492], [2.145, 4.386, 1.207], [4.482, 3.307, 10.2], [5.492, 9.809, 10.445], [0.672, 4.752, 3.618], [2.166, 7.211, 1.241], [0.365, 1.738, 10.006], [4.796, 2.35, 6.146], [0.857, 4.388, 6.111], [6.329, 4.205, 5.14], [2.372, 9.175, 9.872], [2.009, 6.642, 8.744], [1.815, 3.699, 8.945], [10.196, 0.021, 4.755], [7.598, 6.546, 1.945]], "Ti": [[1.672, 5.115, 7.737], [8.621, 5.507, 8.029], [3.957, 4.192, 1.043], [4.158, 2.799, 4.366], [10.506, 10.347, 2.651], [10.447, 8.633, 5.065], [0.865, 1.587, 4.795], [4.133, 9.239, 9.149], [8.871, 2.804, 2.651], [1.452, 7.54, 10.156], [2.754, 8.23, 2.817], [5.569, 8.211, 4.108], [1.665, 0.436, 10.386], [2.196, 5.007, 4.762], [9.848, 4.488, 5.041], [3.096, 7.919, 6.081], [6.543, 0.391, 9.283], [8.996, 6.7, 0.597], [1.126, 5.699, 2.075], [8.732, 6.904, 3.52], [7.258, 8.003, 6.647], [1.292, 0.049, 7.231]], "Y": [[4.532, 0.158, 5.922], [3.759, 2.587, 8.318], [5.783, 7.732, 0.851], [6.764, 3.751, 10.242], [4.909, 0.642, 1.68], [6.265, 5.04, 3.079]]}}, "run_times": ["melt and quench on the learned potential PET-MAD-S 1.6 (with VASP's single points, to correct its pressure), 6 runs (97 to 102 atoms): 5,842 to 8,976 s each on 4 vCPUs (AMD EPYC).", "r²SCAN+rVV10 relaxation in VASP, 6 runs (97 to 102 atoms): 380 to 4,246 s each on 16 vCPUs (AMD EPYC).", "r²SCAN response to a field in VASP, 4 runs (97 to 102 atoms): 940 to 2,120 s each on 16 vCPUs (AMD EPYC, Intel Xeon).", "r²SCAN+rVV10 force constants in VASP, 4 runs (97 to 102 atoms): 655 to 910 s each on 16 vCPUs (AMD EPYC, Intel Xeon).", "r²SCAN+rVV10 elastic constants in VASP, 6 runs (97 to 102 atoms): 906 to 2,008 s each on 16 vCPUs (AMD EPYC, Intel Xeon).", "HSE06 levels in VASP, 4 runs (97 to 102 atoms): 213 to 543 s each on 16 vCPUs (AMD EPYC, Intel Xeon).", "r²SCAN optical spectrum in VASP, 4 runs (97 to 102 atoms): 655 to 1,086 s each on 16 vCPUs (AMD EPYC)."]}